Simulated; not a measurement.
{"formula": "Ag2In2Te3S", "space_group": "C2", "property": "infrared spectrum", "method": {"name": "r²SCAN+rVV10, from the harmonic vibrations at Γ and the Born charges, with the response to a field in r²SCAN", "program": "dft", "known_error": "In our tests of r²SCAN on 200 measured infrared and Raman lines of 41 crystals, half of the frequencies were within 1.6% and nine in ten within 7%, soft ones worst, but no intensity was compared with a measurement."}, "notes": ["By symmetry, the optical modes are 10A + 11B, seen in both Raman and infrared spectra.", "The lines are at their harmonic, transverse frequencies. Stability away from Γ wasn't calculated. Only some are described one by one, mostly the strongest. Intensities are areas, averaged over directions and for a mole of the formula as it's written. A relative one has the largest as 100. Brackets give the direction of the field that is absorbed. Only the main shares of the kinetic energy are given. A line with no motion named may still stretch bonds.", "The values leave out spin–orbit coupling.", "The remaining notes are on the crystal's structure and ground state.", "r²SCAN+rVV10 puts Cu's and Ag's filled d levels too high, so such a compound's gap is typically 0.6 to 1.1 eV too narrow, and can close.", "With spin–orbit coupling a gap in r²SCAN+rVV10 is usually too narrow, so it needn't be nearer the real one than the gap without."], "structure": {"cell": {"a": 13.755, "b": 6.363, "c": 6.275, "beta": 116.11}, "sites": [["Ag", "4c", 0.1116, 0, 0.8259], ["In", "4c", 0.1214, 0.4683, 0.3818], ["Te", "2a", 0, 0.7342, 0], ["Te", "4c", 0.2482, 0.2222, 0.2358], ["S", "2b", 0, 0.2517, 0.5]], "relaxed_in": "r²SCAN+rVV10", "starting_structure": "a calculated one, made by putting other elements into a structure from the Materials Project or the Crystallography Open Database and relaxing it with the learned potential PET-OMat"}, "values": {"infrared_active_lines": 21, "strongest_line_cm-1": 291, "its_intensity_km_per_mol": 479, "total_intensity_km_per_mol": 1412, "highest_polar_longitudinal_frequency_cm-1": 310, "lines": [{"frequency_cm-1": 24, "symmetry": "A (∥ b)", "relative_intensity": 0, "raman_active": true, "kinetic_energy": "Ag 61%, Te 28%"}, {"frequency_cm-1": 122, "symmetry": "B (⊥ b)", "relative_intensity": 14, "raman_active": true, "kinetic_energy": "Te 62%, Ag 33%"}, {"frequency_cm-1": 130, "symmetry": "A (∥ b)", "relative_intensity": 8, "raman_active": true, "kinetic_energy": "Te 60%, Ag 37%"}, {"frequency_cm-1": 165, "symmetry": "B (⊥ b)", "relative_intensity": 54, "raman_active": true, "kinetic_energy": "Te 50%, In 48%"}, {"frequency_cm-1": 168, "symmetry": "A (∥ b)", "relative_intensity": 11, "raman_active": true, "kinetic_energy": "In 56%, Te 44%"}, {"frequency_cm-1": 173, "symmetry": "B (⊥ b)", "relative_intensity": 12, "raman_active": true, "kinetic_energy": "In 57%, Te 42%"}, {"frequency_cm-1": 173, "symmetry": "A (∥ b)", "relative_intensity": 23, "raman_active": true, "kinetic_energy": "Te 52%, In 48%"}, {"frequency_cm-1": 228, "symmetry": "B (⊥ b)", "relative_intensity": 19, "raman_active": true, "kinetic_energy": "S 87%", "motion": "stretches Ag–S"}, {"frequency_cm-1": 271, "symmetry": "A (∥ b)", "relative_intensity": 39, "raman_active": true, "kinetic_energy": "S 85%", "motion": "stretches Ag–S and In–S"}, {"frequency_cm-1": 291, "symmetry": "B (⊥ b)", "relative_intensity": 100, "raman_active": true, "kinetic_energy": "S 88%", "motion": "stretches In–S"}], "all_absorbing_lines_cm-1": [24, 30, 45, 50, 56, 56, 97, 103, 122, 123, 130, 130, 145, 147, 165, 168, 173, 173, 228, 271, 291], "their_relative_intensities": [0, 0, 0, 0, 0, 0, 3, 1, 14, 0, 4, 8, 1, 4, 54, 11, 12, 23, 19, 39, 100]}, "ground_state": {"method": "r²SCAN+rVV10", "program": "dft", "energy_above_hull_meV_per_atom": 22, "magnetic_order": "none"}, "notes_on_the_results": {"notes": ["The Born charges, as means over directions and each element's atoms, are 1.17 for Ag, 2.84 for In, −1.80 for Te and −2.63 for S."]}, "run_times": {"this_property": ["r²SCAN+rVV10 finite-difference Γ-point phonons with their ground state (8 atoms, 147 k-points): 12 min on 16 vCPUs (Intel Xeon).", "r²SCAN DFPT permittivity and Born charges with their ground state (8 atoms, 147 k-points, 5,600-point k-mesh for the field's response in a reduced basis): 20 min on 32 vCPUs (AMD EPYC).", "Together these used 14 vCPU-hours."]}}